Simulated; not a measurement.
{"step": "Ru(cyclo[C(CH(CH2)(CH3))CHCHC(CH3)CHCH])(chd)* → Ru(chd)* + cyclo[C(CH(CH2)(CH3))CHCHC(CH3)CHCH]*", "abbreviations": {"chd": "1,3-cyclohexadiene, C6H8"}, "face": "Ru(10-15)", "about": "Part of a network of reactions for the thermal atomic layer deposition of Ru on itself. The slab was cut from the crystal at rev-vdW-DF2's lattice (a = 2.711, c = 4.276 Å), and is 7.2 Å thick, with its lowest 50% of atoms held. It has narrow (0001) terraces, between steps of both close-packed sorts. In rev-vdW-DF2's tests of this slab with Cl, CO and an adatom, a finer k-mesh than the energies' moved an energy of adsorption by up to 0.01 eV (0.6%), a wider cell (where the site was the same) by 0.01 eV (0.6%), and more held layers by 0.13 eV (7.0%), where the percentages are of those energies' mean size.", "method": "Plane-wave PAW DFT in our DFT code. rev-vdW-DF2 made the structures and vibrations, from starts that learned potentials proposed, and r²SCAN+rVV10, optB88-vdW and RPBE are single points on those structures. optB88-vdW is close kin to rev-vdW-DF2, so their agreement shows little, and RPBE has no dispersion, so it binds large fragments too weakly. A star marks what is adsorbed. Each fragment is alone in its cell on a clean face, where a film that grows is crowded and rough. Energies are electronic, with no zero-point energy unless they say so. The slab is Ru100, with its lowest 50 atoms held, in a cell of 1.69 nm² by 25 Å, with a dipole correction. Its k-mesh is 2×2 shifted for structures and 2×2 shifted for energies, which are extrapolated from a Gaussian smearing of 0.2 eV. Each energy had a search for lower electronic states. rev-vdW-DF2's also tested for a magnet, and the other methods have spin only where it found one. Wavenumbers are with the slab held still, so by the reduced mass the stretch of a bond to one of its atoms is too low, by up to about half where that atom is much the lighter. Reactants and products are each at their lowest found, and apart, from runs that aren't among those timed here. Atoms count as bonded within 1.22 times the sum of their covalent radii plus 0.1 Å, and hollows of different stacking aren't told apart.", "search": "The learned potential PET-MAD began 32 scans, and refined the lowest, which it also tried at 24 other places. Another learned potential climbed from 32 copies of the lowest tops. DFT tried 2 of the lowest paths, and a lower one may exist. Moves between sites and conformers are taken to be faster than the step. One calculator jumped between all these structures, which is the likely cause of any warning on its trajectory's energy.", "known_errors": ["Against 15 barriers of small molecules on Ru, Rh, Ir and NiAl, derived from measurements (three are those of functionals that match molecular beams, one of them RPBE), the mean absolute error was 0.41 eV (46% of the mean size) in rev-vdW-DF2, 0.50 (55%) in r²SCAN+rVV10, 0.35 (39%) in optB88-vdW and 0.16 (18%) in RPBE. On average rev-vdW-DF2 put the 7 from the gas 0.56 eV (77%) too low, the 5 splittings on the surface 0.29 eV (31%) too low and the 3 recombinations 0.28 eV (22%) too high. In rev-vdW-DF2, 29 differences between them of over 0.2 eV (0.87 on average) were 58% off, and 86% had the right sign. So rev-vdW-DF2 missed our pass mark (0.2 eV and 25%, with differences under 50% off and 85% right in sign). RPBE met it. Trends between faces are barely tested. No measured case had a halogen, a precursor or a large ligand, or was on Mo or a silicide.", "In all 26 whole reactions that were checked against tabulated enthalpies (of metal halides, carbonyls and RuO₄), all four methods put the way from the gaseous precursor to the film too far uphill, by a mean 1.6 to 1.9 eV a molecule (47% to 57% of the mean size). Their spread doesn't show this error, and how it's shared among the steps is unknown.", "A random 162 steps were searched again on PET-MAD alone, about three times as hard and from another seed. In rev-vdW-DF2 its top was over 0.1 eV lower (about 14% of a typical barrier) in 24, and that much higher in 11. Only 10 of the lower ones were converged saddles that lead to the products, and those were at most 0.5 eV lower.", "As a test of the program alone, VASP made r²SCAN+rVV10 single points on the same structures for 1099 steps of smaller fragments without spin. Its barriers differed from our DFT code's by a mean 0.004 eV (0.6% of their mean size), and by at most 0.03."], "outcome": "The top is a saddle that was converged on DFT's forces, with a negative curvature along its mode. DFT relaxations from its two sides gave the structures before and after it. Those could stop at 0.05 eV/Å, so either may be a shelf and no true minimum.", "top_above_the_reactants_eV": {"rev-vdW-DF2": 0.1, "r²SCAN+rVV10": 0.11, "optB88-vdW": 0.06, "RPBE": 0.09, "range": "0.05 eV, of values near zero (0.05 eV without RPBE)"}, "reaction_energy_eV": {"rev-vdW-DF2": -1.06, "r²SCAN+rVV10": -1.14, "optB88-vdW": -1.1, "RPBE": -1.58, "range": "0.52 eV, 43% of their mean size (0.08 eV without RPBE)", "signs": "agree"}, "rates": {"about": "By transition-state theory, at kT/h over the highest in free energy of the top and the two sides, with no tunnelling, diffusion or count of equivalent paths. Where two fragments meet, a constant is per site, and is to be multiplied by both coverages. The adsorbate's atoms vibrate harmonically on a rigid slab, with imaginary modes and those under 50 cm⁻¹ raised to that, which understates the entropy of what is loosely bound.", "°C": [200, 300, 400], "forward": {"rev-vdW-DF2_zero_point_change_to_the_top_eV": -0.01, "rev-vdW-DF2_prefactor_over_the_top_at_300_°C_per_s": "6.2e+12", "log10_rate_constant_per_s": {"rev-vdW-DF2": [11.8, 12.0, 12.2], "r²SCAN+rVV10": [11.7, 11.9, 12.1], "optB88-vdW": [12.2, 12.3, 12.4], "RPBE": [11.9, 12.1, 12.2], "range": [0.5, 0.4, 0.3], "range_without_RPBE": [0.5, 0.4, 0.3]}}, "backward": {"rev-vdW-DF2_zero_point_change_to_the_top_eV": -0.04, "rev-vdW-DF2_prefactor_over_the_top_at_300_°C_per_s": "1.4e+12", "log10_rate_constant_per_s": {"rev-vdW-DF2": [0.2, 2.3, 3.8], "r²SCAN+rVV10": [-0.7, 1.5, 3.1], "optB88-vdW": [0.1, 2.2, 3.7], "RPBE": [-5.3, -2.2, -0.1], "range": [5.5, 4.5, 3.9], "range_without_RPBE": [0.9, 0.8, 0.7]}}}, "in_rev-vdW-DF2": {"apart": {"Ru(cyclo[C(CH(CH2)(CH3))CHCHC(CH3)CHCH])(chd)*": "Ru to 5 Ru; C to 1 Ru (×9); H to 1 Ru; C to 3 Ru", "Ru(chd)*": "Ru to 5 Ru; C to 1 Ru; C to 2 Ru", "cyclo[C(CH(CH2)(CH3))CHCHC(CH3)CHCH]*": "C to 1 Ru (×7)"}, "along_the_path": {"before": {"eV_against_the_top_on_the_structures_mesh": -0.1, "parting_Ru1–C2_Å": 2.2, "bonded": "Ru to 5 Ru; C to 1 Ru (×8); H to 1 Ru (×2); C to 2 Ru; C to 3 Ru"}, "top": {"eV_against_the_top_on_the_structures_mesh": 0.0, "parting_Ru1–C2_Å": 2.55, "bonded": "Ru to 5 Ru; C to 1 Ru (×9); C to 3 Ru; H to 1 Ru"}, "after": {"eV_against_the_top_on_the_structures_mesh": -0.07, "parting_Ru1–C2_Å": 3.11, "bonded": "Ru to 5 Ru; C to 1 Ru (×9); C to 3 Ru; H to 1 Ru"}}, "at_the_top": {"bonds_to_the_slab_Å": {"Ru1–Ru(s)": [2.42, 2.5, 2.66, 2.68, 2.77], "C2–Ru(s)": [2.2], "C11–Ru(s)": [2.13], "C12–Ru(s)": [2.52], "C14–Ru(s)": [2.16], "C16–Ru(s)": [2.4], "C21–Ru(s)": [2.24], "C23–Ru(s)": [2.36], "C25–Ru(s)": [2.3], "C27–Ru(s)": [2.42, 2.42, 2.48], "H28–Ru(s)": [2.0], "C29–Ru(s)": [2.13]}, "own_bonds_Å": {"C2–C5": 1.54, "C5–C7": 1.54, "C5–C11": 1.51, "C11–C12": 1.45, "C12–C14": 1.43, "C14–C16": 1.42, "C16–C17": 1.5, "C16–C21": 1.46, "C11–C23": 1.43, "C21–C23": 1.46, "C25–C27": 1.45, "C27–H28": 1.14, "C27–C29": 1.46, "C29–C31": 1.51, "C31–C34": 1.53, "Ru1–C37": 2.15, "C25–C37": 1.48, "C34–C37": 1.53}, "bader_charge_e": -0.87, "bader_charges_e": {"Ru1": 0.24, "C2": -0.27, "C5": 0.08, "C7": 0.02, "C11": -0.1, "C12": -0.11, "C14": -0.12, "C16": -0.07, "C17": 0.01, "C21": -0.11, "C23": -0.11, "C25": -0.12, "C27": -0.19, "C29": -0.14, "C31": 0.05, "C34": 0.02, "C37": -0.15}, "work_function_eV": {"clean": 4.87, "with_it": 3.93}, "d_band_centre_of_the_bonded_atoms_when_clean_eV": -1.44, "largest_move_of_a_slab_atom_Å": 0.11, "wavenumbers_cm-1": "130i 54 77 85 93 107 118 144 154 160 174 183 203 211 238 241 249 255 274 275 288 330 340 351 378 398 449 471 496 513 520 544 546 577 602 651 678 692 727 740 764 768 800 820 846 850 858 877 882 886 929 931 934 953 957 980 994 1013 1020 1045 1058 1060 1074 1097 1111 1130 1141 1166 1167 1174 1229 1249 1265 1275 1285 1294 1308 1308 1326 1334 1344 1347 1355 1375 1383 1395 1395 1411 1422 1427 1436 1438 1455 2465 2767 2774 2838 2867 2871 2915 2928 2936 2949 2952 2967 2981 2986 2997 3001 3006 3023 3032 3053 3077", "structure_Å": "Ru1 0.00 0.00 0.60; C2 1.38 1.57 2.06; H3 2.25 2.26 2.06; H4 0.59 2.09 2.62; C5 1.80 0.26 2.75; H6 0.96 -0.47 2.75; C7 2.16 0.50 4.23; H8 1.30 0.92 4.77; H9 2.99 1.21 4.31; H10 2.45 -0.44 4.72; C11 2.93 -0.45 2.02; C12 2.91 -1.90 1.96; H13 1.97 -2.40 2.19; C14 4.13 -2.64 2.07; H15 4.13 -3.63 2.54; C16 5.36 -2.01 1.74; C17 6.65 -2.64 2.17; H18 6.96 -2.20 3.14; H19 6.56 -3.73 2.30; H20 7.48 -2.45 1.46; C21 5.37 -0.58 1.39; H22 6.31 -0.05 1.55; C23 4.15 0.19 1.63; H24 4.26 1.27 1.78; C25 -2.62 1.05 1.55; H26 -2.46 2.13 1.62; C27 -4.00 0.58 1.59; H28 -4.75 1.42 1.77; C29 -4.32 -0.73 2.12; H30 -5.36 -0.82 2.46; C31 -3.32 -1.34 3.09; H32 -3.55 -2.41 3.26; H33 -3.45 -0.83 4.07; C34 -1.88 -1.19 2.62; H35 -1.18 -1.46 3.44; H36 -1.71 -1.95 1.83; C37 -1.53 0.21 2.10; H38 -0.97 0.80 2.84; Ru(s) -0.57 0.99 -1.53; Ru(s) 0.73 -1.52 -1.46; Ru(s) -1.89 -1.38 -0.71; Ru(s) 1.36 1.97 -0.11; Ru(s) 2.65 -0.41 -0.09; Ru(s) 4.05 -2.82 -0.09; Ru(s) 5.25 -0.59 -0.84; Ru(s) -3.13 1.02 -0.69; Ru(s) -5.70 1.28 0.01; Ru(s) -4.43 -1.23 0.05"}}, "notes": ["Whatever has over nine atoms other than H is in a wider cell than the rest. Each energy is taken against its own cell's clean slab."], "doubts": ["Some of these results are doubtful; see the notes after them."], "notes_on_the_results": {"doubts": ["Ru(cyclo[C(CH(CH2)(CH3))CHCHC(CH3)CHCH])(chd)* has a ring that lies on the slab, and holds its Ru by only one carbon, so it's well on the way to splitting."]}, "run_times": ["a search for a fragment's poses with the learned potential PET-MAD (138 atoms): 3,263 s on 16 vCPUs (Intel Xeon).", "a search for a step's saddles with the learned potential PET-MAD (138 atoms): 1,725 s on 16 vCPUs (Intel Xeon).", "rev-vdW-DF2 search for a saddle and its ends in our DFT code, with the learned potential PET-MAD choosing the steps (138 atoms): 2,157 s on 16 vCPUs (Intel Xeon).", "rev-vdW-DF2 relaxation of a slab in our DFT code (100 atoms): 60 s on 16 vCPUs (AMD EPYC).", "rev-vdW-DF2 single point on a slab in our DFT code, with a search for lower electronic states, 3 runs (100 to 138 atoms): 44 to 1,239 s each on 16 vCPUs (AMD EPYC, Intel Xeon).", "r²SCAN+rVV10 single point on a slab in our DFT code, with a search for lower electronic states, 2 runs (100 to 138 atoms): 226 to 378 s each on 16 vCPUs (AMD EPYC).", "optB88-vdW single point on a slab in our DFT code, with a search for lower electronic states, 2 runs (100 to 138 atoms): 54 to 123 s each on 16 vCPUs (AMD EPYC).", "RPBE single point on a slab in our DFT code, with a search for lower electronic states, 2 runs (100 to 138 atoms): 59 to 65 s each on 16 vCPUs (AMD EPYC, Intel Xeon).", "searches for saddles and their ends with a learned potential, and not DFT (138 atoms): 40 s on one shared H100.", "rev-vdW-DF2 force constants of an adsorbate by finite differences in our DFT code, 7 runs (138 atoms): 1,104 to 3,355 s each on 16 vCPUs (AMD EPYC, Intel Xeon)."]}